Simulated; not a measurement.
{"formula": "LiC5H3O2N4·2H2O", "space_group": "P1", "property": "quasiparticle band gap", "method": {"name": "G₀W₀ from r²SCAN, without phonons or spin–orbit coupling", "program": "dft", "known_error": "In our tests on 25 oxides such as SnO₂, CaO and LaAlO₃, G₀W₀ from r²SCAN missed 12 measured band gaps by 0.4 eV on average, either way, and lay 0.3 above 13 edges of absorption."}, "notes": ["Excitons absorb light below this gap: by some tens of meV in a covalent semiconductor, by up to several tenths of an eV in an oxide, and by 1 to 4 eV where molecular ions or separate groups, such as NO₂⁻ or VO₄³⁻, hold them.", "The DFT code gives the quasiparticle levels, and our own scripts extrapolate them in plane waves and k-points and interpolate them onto a denser mesh of k-points.", "Coordinates of k are in the reciprocal axes of the conventional cell."], "structure": {"cell": {"a": 4.434, "b": 5.44, "c": 8.351, "alpha": 105.48, "beta": 103.2, "gamma": 94.7}, "sites": [["Li", "1a", -0.0038, 0.0018, 0.0005], ["C", "1a", 0.1162, 0.6483, 0.5011], ["C", "1a", 0.2314, 0.6192, 0.7643], ["C", "1a", 0.7942, 0.9838, 0.5326], ["C", "1a", 0.93, 0.7681, 0.264], ["C", "1a", 0.9769, 0.822, 0.6062], ["O", "1a", 0.3772, 0.2153, 0.166], ["O", "1a", 0.6456, 0.1468, 0.6044], ["O", "1a", 0.7402, 0.2554, 0.9455], ["O", "1a", 0.8858, 0.7556, 0.1067], ["N", "1a", 0.0528, 0.8007, 0.7713], ["N", "1a", 0.1019, 0.6138, 0.3342], ["N", "1a", 0.2767, 0.5209, 0.6047], ["N", "1a", 0.7877, 0.9469, 0.3617], ["H", "1a", 0.3025, 0.3752, 0.2219], ["H", "1a", 0.3364, 0.5517, 0.8715], ["H", "1a", 0.4111, 0.3791, 0.5733], ["H", "1a", 0.4986, 0.2528, 0.0886], ["H", "1a", 0.6471, 0.0503, 0.2973], ["H", "1a", 0.6917, 0.2129, 0.8187], ["H", "1a", 0.8249, 0.4414, 0.993]], "relaxed_in": "r²SCAN+rVV10", "starting_structure": "a measured one from the Crystallography Open Database"}, "values": {"band_gap_eV": 5.78, "gap_type": "indirect", "valence_top_at": "zone-boundary point k = (0.5, 0, 0)", "conduction_bottom_at": "zone-boundary point k = (0, 0.5, 0)", "least_direct_gap_eV": 5.97, "least_direct_gap_at": "zone-boundary point k = (0, 0.5, −0.5)", "numerical_error_eV": 0.06, "quasiparticle_weight_at_valence_top": 0.8, "quasiparticle_weight_at_conduction_bottom": 0.82, "gap_between_the_same_states_in_r²SCAN_eV": 3.52, "gap_between_the_same_states_with_bare_exchange_eV": 10.6}, "ground_state": {"method": "r²SCAN+rVV10", "program": "dft", "energy_above_hull_meV_per_atom": 81, "band_gap_eV": 3.5, "magnetic_order": "none"}, "notes_on_the_results": {"notes": ["G₀W₀ starts from r²SCAN without rVV10, whose gap on this structure is 3.52 eV.", "On 30 k-points, with the screening and the empty bands cut off at 100 eV, G₀W₀'s gap is an unconverged 5.72 eV. Extrapolating the mesh, from 18 and 30 points, changes that by −0.01 eV. Extrapolating the basis, by runs with harder PAW files and cutoffs of up to 260 eV on a coarser mesh, and by a remainder that is fitted to higher cutoffs in small cells, changes it by +0.07 eV. An edge lies between the mesh's points, where the correction is interpolated. The numerical error is about ±0.06 eV, mostly from the basis.", "The remaining notes are on the crystal's structure and ground state.", "Its volume ends 5% smaller than in the measured structure from which it began. The calculation leaves out thermal and zero-point expansion."]}, "run_times": {"this_property": ["G₀W₀@r²SCAN quasiparticle energies with their ground state, 4 runs (21 atoms): from 16 s (4 k-points, 461 bands, 100 eV screening cutoff) to 61 s (18 k-points, 461 bands, 100 eV screening cutoff) on 4 vCPUs (Intel Xeon), summing to 2.3 min.", "G₀W₀@r²SCAN quasiparticle energies with their ground state, 2 runs (21 atoms): 33 s (30 k-points, 461 bands, 100 eV screening cutoff) and 42 s (4 k-points, 1,815 bands, 260 eV screening cutoff) on 16 vCPUs (Intel Xeon).", "r²SCAN+rVV10 single point with band energies (21 atoms, 60 k-points, bands at 21 k-points): 8 s on 16 vCPUs (Intel Xeon).", "Together these used 31 vCPU-minutes."]}}